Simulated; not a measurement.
{"formula": "NaMn3O8", "space_group": "C2/m", "property": "relaxed structure and formation energy", "method": {"name": "r²SCAN+U (U = 1.7 eV on Mn)", "program": "dft", "known_error": "On oxides and halides with a U in our tests, it missed measured formation enthalpies by 0.03 eV per atom and volumes by 1% on average. Its competing phases and elements may have used any of our builds. Put on one zero, their energies agreed within 0.13 meV per atom in nine of ten, but about one magnetic run in fifty ended in another state."}, "notes": ["A learned potential took the relaxation's first steps, and DFT finished it. No distortion of lower symmetry was looked for, except any that an order of spins or orbitals brings, so the crystal may be unstable against one.", "The hull is built from a list of measured and predicted phases of these elements, in the same method. Most of those were relaxed by a learned potential and then loosely by DFT, which in a few left the potential's cell as it was.", "The energies of the metals with a U, and of O₂, F₂ and Cl₂, each have a shift that is fitted to measured formation enthalpies.", "The states at the Fermi level are averaged over about 0.1 eV.", "A label such as Mn1 counts that element's sites, in the structure's order.", "The formation energy is relative to bcc Na, Mn's fitted energy and O₂'s fitted energy.", "Our list of phases has no other structure of this formula, so none was compared.", "r²SCAN+U can choose the wrong magnetic order, or give one to a crystal that really has none."], "caution": "Some of these results are doubtful; see the notes after them.", "values": {"formation_energy_eV_per_atom": -1.413, "energy_above_hull_meV_per_atom": 251, "band_gap_eV": 0.0, "states_at_fermi_level_per_eV_per_atom": 0.35, "unenhanced_sommerfeld_coefficient_mJ_per_K2_per_mol_of_atoms": 0.82, "density_g_per_cm3": 3.53, "volume_Å3_per_atom": 12.36, "magnetic_order": "ferromagnetic", "kind_of_order_is_decided_in_this_method": false, "net_moment_μB_per_formula_unit": 6.0, "dimensions_of_bonding": 3, "is_polar": false, "nearest_neighbours_Å": {"Mn–O": 1.59, "Na–O": 2.39}, "neighbours": {"Na": "6 O (2 at 2.39 and 4 at 2.42 Å)", "Mn1": "6 O (2 at 1.89 and 4 at 1.92 Å) [MnO₆ octahedron, angles 87 to 93°]", "Mn2": "4 O (1 at 1.59 and 3 at 1.69 Å) [MnO₄ tetrahedron, angles 106 to 113°]", "O1": "2 Mn at 1.69 and 1.89 Å (132° apart)", "O2": "1 Mn at 1.59 Å and 1 Na at 2.39 Å", "O3": "2 Mn at 1.69 and 1.92 Å (132° apart) and 1 Na at 2.42 Å"}, "shortest_distances_of_other_pairs_Å": {"Mn–Mn": 3.28, "Na–Mn": 3.42}, "lowest_mixture_of_other_formulas": [{"formula": "Na2Mn3O7", "space_group": "P-1", "share_of_atoms": 0.5, "formation_energy_eV_per_atom": -1.953, "structure_is_from": "the Materials Project"}, {"formula": "MnO2", "space_group": "P4_2/mnm", "share_of_atoms": 0.375, "formation_energy_eV_per_atom": -1.836, "structure_is_from": "the Materials Project"}, {"formula": "O2", "share_of_atoms": 0.125}], "energy_above_that_mixture_meV_per_atom": 251}, "structure": {"cell": {"a": 7.994, "b": 5.431, "c": 6.849, "beta": 93.48}, "sites": [["Na", "2a", 0, 0, 0], ["Mn", "2c", 0, 0, 0.5], ["Mn", "4i", 0.3753, 0, 0.7221], ["O", "4i", 0.237, 0, 0.5252], ["O", "4i", 0.2883, 0, 0.9252], ["O", "8j", 0.0076, 0.2425, 0.2977]], "relaxed_in": "r²SCAN+U (U = 1.7 eV on Mn)", "before_relaxation": {"source": "a guess, made by putting other elements into another crystal's structure, and relaxing or resizing it with learned potentials", "space_group": "C2/m", "cell": {"a": 8.114, "b": 5.369, "c": 6.933, "beta": 91.48}, "sites": [["Na", "2a", 0, 0, 0], ["Mn", "2c", 0, 0, 0.5], ["Mn", "4i", 0.3673, 0, 0.7194], ["O", "4i", 0.2312, 0, 0.5319], ["O", "4i", 0.2773, 0, 0.9217], ["O", "8j", 0.016, 0.2412, 0.3019]]}}, "notes_on_the_results": {"notes": ["Through its 6 O, Na shares edges with 2 Mn, and corners with 6 Mn. Through its 6 O, Mn1 shares edges with 2 Na, and corners with 6 Mn (Mn–O–Mn 132°). Through its 4 O, Mn2 shares corners with 3 Na and 3 Mn (Mn–O–Mn 132°).", "The relaxed crystal is itself among the listed phases, one built by analogy with a form of NaCr₃O₈.", "The magnetic order is undecided, since the lowest states are too close to rank with confidence.", "Occupations of the d shells' natural orbitals, out of 1 for each spin, with U = 1.7 eV on Mn: Mn1, majority 0.99, 0.98, 0.97, 0.58, 0.57 and minority 0.27, 0.26, 0.11 × 2, 0.09; Mn2, majority 0.93, 0.87, 0.53, 0.52, 0.50 and minority 0.41, 0.39 × 2, 0.29, 0.26.", "The electrons with a U may settle in several states, and this is the lowest that a search found in this cell.", "Its Fermi level lies about 0.5 eV below a gap of about 0.4 eV, with 1 hole between them for every 12 atoms.", "The crystal comes out as a metal with its U, which suits insulators: a U favours moments, and an order of charges or orbitals that would open a gap can be missed."]}, "run_times": {"relaxation_and_ground_state": ["The learned potential PET-OMat, first guess at the structure, which DFT may not use (12 atoms): 8 s on 4 vCPUs (Intel Xeon).", "r²SCAN+U single point, 25 runs (12 atoms): from 13 s (45 k-points, spin-polarised, light settings) to 53 s (147 k-points, spin-polarised, light settings) on 4 vCPUs (Intel Xeon), summing to 9.4 min.", "r²SCAN+U single point, 21 runs (spin-polarised): from 8 s (24 atoms, 72 k-points, light settings) to 71 s (24 atoms, 300 k-points) on 16 vCPUs (Intel Xeon), summing to 7.9 min.", "r²SCAN+U search for the lowest filling of the orbitals, 2 runs (12 atoms, 18 k-points, spin-polarised, light settings): 16 to 20 s each on 4 vCPUs (Intel Xeon).", "r²SCAN+U relaxation, 6 runs (spin-polarised): from 23 s (12 atoms, 240 k-points, 7 steps) to 1.9 min (24 atoms, 140 k-points, 7 steps) on 16 vCPUs (Intel Xeon), summing to 6.2 min.", "r²SCAN+U single point with band energies, 2 runs (12 atoms, 600 k-points, spin-polarised): 21 s (bands at 21 k-points) and 32 s (bands at 382 k-points) on 16 vCPUs (Intel Xeon).", "Together these used 4.7 vCPU-hours."]}}